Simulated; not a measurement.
{"formula": "Al2Si4O10(O2)", "space_group": "P-1", "property": "Seebeck coefficient against doping and temperature", "of": {"carriers": "electrons"}, "method": {"name": "Boltzmann equation at a constant relaxation time, on r²SCAN's bands with spin–orbit coupling and without rVV10", "program": "The DFT code and BoltzTraP2 26.3.1", "known_error": "In our only tests with gaps over 1 eV in r²SCAN, on three oxides and TiCoSb, whose gaps reach 2.2 eV, it fell short of all 14 measured coefficients, typically by a third. Our checks add no k-points between the lines that a note describes, so a value can occasionally be off by several times what they show, above all where many bands cross near an edge, as in a supercell."}, "notes": ["Each mass is that of one parabolic band with as many electrons and the same conductivity or Seebeck coefficient.", "The values without an axis are for grains of all orientations side by side. In so low a symmetry the axes are the conductivity's principal ones, which are found anew at each doping and temperature.", "While one sign of carrier conducts, the coefficient depends on how the relaxation time changes with energy, and not on its length. The second set of values has scattering in proportion to the density of states, which in doped crystals missed measurements by more, nearly always falling short, and sometimes had the wrong sign.", "The highest power factor is sought among the dopings of 10¹⁷ to 10²¹ per cm³ that give the coefficient the carriers' own sign, and leave the Fermi level within 0.5 eV of the gap.", "Doping only moves the Fermi level in the static crystal's bands, which is crude at 10²¹ per cm³. Phonon drag and polarons are left out, and whether the crystal can be so doped or so heated isn't calculated.", "The remaining notes are on the crystal's structure and ground state.", "The gap in r²SCAN+rVV10 is typically 20 to 30% too narrow, by our tests."], "caution": "Some of these results are doubtful; see the notes after them.", "values": {"net_doping_per_cm3": [1e+18, 1e+19, 1e+20, 1e+21], "seebeck_coefficient_microvolt_per_K": {"300 K": [-694, -496, -299, -106], "600 K": [-745, -546, -348, -144], "900 K": [-761, -562, -363, -157]}, "seebeck_coefficient_with_scattering_by_density_of_states_microvolt_per_K": {"300 K": [-641, -443, -245, -54], "600 K": [-712, -514, -315, -111], "900 K": [-738, -540, -340, -135]}, "seebeck_coefficient_by_axis_microvolt_per_K": {"best conducting": {"300 K": [-710, -512, -315, -122], "600 K": [-754, -556, -357, -153], "900 K": [-767, -569, -370, -164]}, "second": {"300 K": [-679, -481, -284, -98], "600 K": [-739, -541, -342, -139], "900 K": [-757, -559, -360, -154]}, "third": {"300 K": [-679, -481, -281, -72], "600 K": [-724, -526, -326, -119], "900 K": [-744, -545, -346, -139]}}, "conductivity_over_relaxation_time_1e18_per_ohm_m_s": {"300 K": [0.0021, 0.021, 0.2, 1.4], "600 K": [0.00087, 0.0086, 0.085, 0.69], "900 K": [0.00052, 0.0052, 0.051, 0.43]}, "conductivity_over_relaxation_time_by_axis_1e18_per_ohm_m_s": {"best conducting": {"300 K": [0.003, 0.03, 0.29, 2.3], "600 K": [0.0014, 0.014, 0.14, 1.1], "900 K": [0.00087, 0.0086, 0.085, 0.73]}, "second": {"300 K": [0.0021, 0.021, 0.2, 1.3], "600 K": [0.00081, 0.0081, 0.079, 0.63], "900 K": [0.00047, 0.0047, 0.047, 0.39]}, "third": {"300 K": [0.0011, 0.011, 0.11, 0.67], "600 K": [0.0004, 0.004, 0.039, 0.29], "900 K": [0.00022, 0.0022, 0.022, 0.17]}}, "fermi_level_above_the_conduction_band_bottom_eV": {"300 K": [-0.16, -0.1, -0.04, 0.03], "600 K": [-0.39, -0.27, -0.15, -0.02], "900 K": [-0.62, -0.44, -0.26, -0.07]}, "conductivity_mass_in_electron_masses": {"300 K": [13, 13, 14, 20], "600 K": [33, 33, 33, 41], "900 K": [54, 54, 55, 65]}, "seebeck_mass_in_electron_masses": {"300 K": [4.7, 4.7, 4.7, 3.9], "600 K": [3.5, 3.5, 3.5, 2.9], "900 K": [2.6, 2.6, 2.6, 2.2]}, "highest_power_factor_over_relaxation_time_1e10_W_per_m_K2_s": {"300 K": 2.4, "600 K": 1.6, "900 K": 1.2}, "doping_at_that_power_factor_per_cm3": {"300 K": 3e+20, "600 K": 5e+20, "900 K": 6e+20}, "seebeck_coefficient_at_that_power_factor_microvolt_per_K": {"300 K": -195, "600 K": -203, "900 K": -207}, "gap_of_these_bands_eV": 3.89}, "structure": {"cell": {"a": 5.214, "b": 5.222, "c": 9.274, "alpha": 85.96, "beta": 79.53, "gamma": 60.08}, "sites": [["Al", "2i", 0.1857, 0.1854, -0.0002], ["Si", "2i", 0.2394, 0.5065, 0.7033], ["Si", "2i", 0.4151, 0.1499, 0.2978], ["O", "2i", 0.0569, 0.9217, 0.072], ["O", "2i", 0.0624, 0.2839, 0.3643], ["O", "2i", 0.1394, 0.4959, 0.8802], ["O", "2i", 0.3937, 0.174, 0.6367], ["O", "2i", 0.4724, 0.6288, 0.6655], ["O", "2i", 0.4591, 0.1028, 0.1205]], "relaxed_in": "r²SCAN+rVV10", "starting_structure": "a calculated one from the Alexandria database"}, "ground_state": {"method": "r²SCAN+rVV10", "program": "dft", "energy_above_hull_meV_per_atom": 82, "magnetic_order": "none"}, "notes_on_the_results": {"notes": ["The electrons are so heavy that they may hop rather than move in bands, which the calculation assumes.", "The bands have a gap of 3.89 eV, against a gap of 3.89 eV without spin–orbit coupling.", "Within 0.3 eV of their bottom, the conduction bands have minima at the zone-boundary point k = (0, 0, 0.5) (one valley). Here k is in the reciprocal axes of the conventional cell. Valleys with a barrier of under 15 meV between them count as one. Where two bands cross, the interpolation can make the crossing look like a valley.", "The sums count the calculated bands' states within 1.2 eV of the band edges, with BoltzTraP2's limit on the Fermi function's argument (fd._FD_XMAX) set to 60. For the second set, our script finds the mean squared velocity at each energy in bins of 0.005 meV, on up to eight randomly shifted k-meshes.", "BoltzTraP2 interpolated the bands from 393 k-points that symmetry leaves distinct, and misses further points near the edges by about 1 meV. The crystal's lattice planes lie up to 9.1 Å apart, so each k-point near a band edge was put on a line of 16 across the zone, at right angles to those planes. As a check, the sums were repeated with lines of half as many, and with a Fourier series that is smoother from one line to the next, each time with other random shifts. That changes the given tables of Seebeck coefficients and conductivities by 1% or less, with a coefficient's size taken as at least 86 μV/K and at most 500."]}, "run_times": {"this_property": ["r²SCAN single point, 2 runs (18 atoms): 10 s (60 k-points) and 23 s (196 k-points) on 4 vCPUs (Intel Xeon 6975P-C).", "r²SCAN single point with band energies, 2 runs (18 atoms, 60 k-points): 9 s (bands at 22 k-points) and 62 s (bands at 133 k-points) on 4 vCPUs (AMD EPYC).", "r²SCAN+SOC single point with band energies, 2 runs (18 atoms, 60 k-points): 20 s (bands at 40 k-points) and 37 s (bands at 99 k-points) on 16 vCPUs (AMD EPYC).", "r²SCAN+SOC single point with band energies, 2 runs (18 atoms, 60 k-points, bands at 150 k-points): 37 s to 2.1 min each on 16 vCPUs (Intel Xeon).", "BoltzTraP2, band interpolation and Boltzmann transport, 3 runs (18 atoms, 3 bands): from 7 s (197 irreducible k-points) to 12 s (393 irreducible k-points) on 4 vCPUs (AMD EPYC), summing to 30 s.", "BoltzTraP2, band interpolation and search for valleys (18 atoms, 3 bands, 99 irreducible k-points): 2 s on 4 vCPUs (AMD EPYC).", "Together these used 68 vCPU-minutes."]}}